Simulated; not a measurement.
{"formula": "ZrZn2Ge2", "space_group": "Cmcm", "property": "plasma frequency and Fermi velocity", "method": {"name": "r²SCAN", "program": "The DFT code and BoltzTraP2 26.3.1", "known_error": "In our tests on 28 metals, its plasma frequencies missed the measured ones by 13% in the median and were mostly too high, most of all in the magnets Fe and FeSn, at 1.7 and 2.6 times the measured."}, "notes": ["BoltzTraP2 interpolated the bands from 4075 irreducible k-points. The sums over the Fermi surface are at 300 K, without spin–orbit coupling. The plasma frequency is Drude's, unscreened. All electrons are taken to have one mean free path λ, which isn't calculated. Correlations that make electrons heavier are left out."], "values": {"plasma_frequency_eV": 3.67, "rms_fermi_velocity_1e5_m_per_s": 5.39, "resistivity_times_mean_free_path_1e-16_ohm_m2": 21.3, "lowest_plasma_frequency_eV": 2.78, "highest_plasma_frequency_eV": 4.07, "resistivity_times_mean_free_path_along_best_axis_1e-16_ohm_m2": 17.9, "resistivity_times_mean_free_path_along_worst_axis_1e-16_ohm_m2": 34.3}, "structure": {"cell": {"a": 3.806, "b": 22.854, "c": 3.809}, "sites": [["Zr", "4c", 0, 0.1548, 0.25], ["Zn", "4c", 0, 0.5426, 0.25], ["Zn", "4c", 0, 0.9585, 0.25], ["Ge", "4c", 0, 0.3782, 0.25], ["Ge", "4c", 0, 0.7499, 0.25]], "relaxed_in": "r²SCAN", "starting_structure": "a calculated one from the Alexandria database"}, "ground_state": {"method": "r²SCAN", "program": "dft", "energy_above_hull_meV_per_atom": 28, "magnetic_order": "none"}, "notes_on_the_results": {"notes": ["The plasma frequency is 4.07 eV along c, 4.01 along a and 2.78 along b, with a root mean square of 3.67. On their own k-mesh, these sums have 0.29 states per eV and atom at the Fermi level.", "The resistivity times λ is 17.9 × 10⁻¹⁶ Ω m² along c, 18.0 along a and 34.3 along b, with a harmonic mean of 21.3."]}, "run_times": {"this_property": ["r²SCAN single point with band energies, 10 runs (10 atoms, 280 k-points): from 10 s (bands at 100 k-points) to 54 s (bands at 2,037 k-points) on 16 vCPUs (AMD EPYC), summing to 4.0 min.", "BoltzTraP2, band interpolation and Boltzmann transport, 4 runs (10 atoms, 4 bands): from 5 s (100 irreducible k-points) to 16 s (1,512 irreducible k-points) on 4 vCPUs (AMD EPYC), summing to 34 s.", "BoltzTraP2, band interpolation and Boltzmann transport (10 atoms, 4 bands, 4,075 irreducible k-points): 65 s on 32 vCPUs (AMD EPYC).", "Together these used 1.7 vCPU-hours."]}}